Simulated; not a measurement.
{"formula": "SrCu4Si2", "space_group": "I4/mcm", "property": "plasma frequency and Fermi velocity", "method": {"name": "r²SCAN", "program": "The DFT code and BoltzTraP2 26.3.1", "known_error": "In our tests on 28 metals, its plasma frequencies missed the measured ones by 13% in the median and were mostly too high, most of all in the magnets Fe and FeSn, at 1.7 and 2.6 times the measured."}, "notes": ["BoltzTraP2 interpolated the bands from 1639 irreducible k-points. The sums over the Fermi surface are at 300 K, without spin–orbit coupling. The plasma frequency is Drude's, unscreened. All electrons are taken to have one mean free path λ, which isn't calculated. Correlations that make electrons heavier are left out."], "structure": {"cell": {"a": 7.724, "c": 7.174}, "sites": [["Sr", "4a", 0, 0, 0.25], ["Cu", "16l", 0.1433, 0.6433, 0.164], ["Si", "8h", 0.3481, 0.8481, 0]], "relaxed_in": "r²SCAN", "starting_structure": "a calculated one from the Alexandria database"}, "values": {"plasma_frequency_eV": 4.92, "rms_fermi_velocity_1e5_m_per_s": 7.07, "resistivity_times_mean_free_path_1e-16_ohm_m2": 15.4, "lowest_plasma_frequency_eV": 4.68, "highest_plasma_frequency_eV": 5.38, "resistivity_times_mean_free_path_along_best_axis_1e-16_ohm_m2": 12.7, "resistivity_times_mean_free_path_along_worst_axis_1e-16_ohm_m2": 17.2}, "ground_state": {"method": "r²SCAN", "program": "dft", "energy_above_hull_meV_per_atom": 48, "magnetic_order": "none"}, "notes_on_the_results": {"notes": ["The plasma frequency is 4.68 eV in the ab plane and 5.38 along c, with a root mean square of 4.92. On their own k-mesh, these sums have 0.28 states per eV and atom at the Fermi level.", "The resistivity times λ is 17.2 × 10⁻¹⁶ Ω m² in the ab plane and 12.7 along c, with a harmonic mean of 15.4."]}, "run_times": {"this_property": ["r²SCAN single point with band energies (14 atoms, 6×6×6 k-mesh, bands at 40 k-points): 31 s on 4 vCPUs (Intel Xeon).", "r²SCAN single point with band energies, 9 runs (14 atoms, 6×6×6 k-mesh): from 17 s (bands at 102 k-points) to 59 s (bands at 320 k-points) on 16 vCPUs (Intel Xeon), summing to 5.8 min.", "BoltzTraP2, band interpolation and Boltzmann transport, 5 runs (14 atoms, 6 bands): from 8 s (40 irreducible k-points) to 29 s (1,639 irreducible k-points) on 4 vCPUs (AMD EPYC), summing to 73 s.", "Together these used 1.7 vCPU-hours."]}}